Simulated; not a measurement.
{"formula": "Ca3Mn2Cu2Sb4", "space_group": "P-3m1", "property": "Mössbauer parameters", "of": {"nucleus": "121Sb"}, "method": {"name": "r²SCAN", "program": "dft", "known_error": "In our tests its isomer shifts missed 16 measured ones by 0.5 mm/s on average, and its quadrupole couplings missed 83 measured ones of various elements, three of them Sb's, by 10% in the median."}, "notes": ["The parameters are for atoms at rest. Velocities are for the γ ray of 37.13 keV. The coupling is eQVzz, for the ground level's tabulated quadrupole moment Q of −543 mb (Stone, IAEA, INDC(NDS)-0833, 2021). A site's number counts its element's sites in the structure's order.", "The hyperfine field rests on the calculated magnetic order, leaves out its orbital and dipolar parts, and isn't given as a value. At Sb in Pd₂MnSb it was 15% too large (Phys. Rev. C 13, OSTI 7362589).", "The isomer shift is against InSb, from the density at the nucleus by a straight line that is fitted to the measured shifts of 16 sites. In our tests that line put InSb itself at +0.47 mm/s, and not at zero. How well it ranks similar crystals hasn't been tested.", "Spin–orbit coupling is left out, which can move the gradients at and beside Sb. In our tests it moved some heavy elements' by next to nothing, and Bi's in Bi₂Se₃ by over half.", "The gradients are those of the magnetic state, whose order, uneven filling of the orbitals or slight distortion can give a site a gradient or an asymmetry that the structure's symmetry forbids.", "The remaining notes are on the crystal's structure and ground state.", "r²SCAN can give a metal moments that are too large, or that the real one lacks, and can choose the wrong order."], "caution": "The crystal's structure or ground state is in some doubt; see the notes after the results.", "structure": {"cell": {"a": 4.462, "c": 15.733}, "sites": [["Ca", "1a", 0, 0, 0], ["Ca", "2c", 0, 0, 0.2608], ["Mn", "2d", "1/3", "2/3", 0.4448], ["Cu", "2d", "1/3", "2/3", 0.8673], ["Sb", "2d", "1/3", "2/3", 0.1303], ["Sb", "2d", "1/3", "2/3", 0.6176]], "relaxed_in": "r²SCAN", "starting_structure": "a calculated one from the Alexandria database"}, "values": {"sites": {"Sb1": {"isomer_shift_mm_per_s": 2.14, "quadrupole_coupling_mm_per_s": 3.3, "Vzz_1e21_V_per_m2": -7.53, "asymmetry": 0, "Vzz_axis": "along c", "contact_hyperfine_field_T": null}, "Sb2": {"isomer_shift_mm_per_s": 1.61, "quadrupole_coupling_mm_per_s": -0.76, "Vzz_1e21_V_per_m2": 1.74, "asymmetry": 0, "Vzz_axis": "along c (towards a neighbouring Mn)", "contact_hyperfine_field_T": null}}, "mean_isomer_shift_mm_per_s": 1.87}, "ground_state": {"method": "r²SCAN", "program": "dft", "energy_above_hull_meV_per_atom": 1, "magnetic_order": "antiferromagnetic"}, "notes_on_the_results": {"notes": ["At Sb1 the calculation gives a contact hyperfine field of size 0.3 T.", "At Sb2 the calculation gives a contact hyperfine field of size 7.6 T.", "By Löwdin's projections, Sb1's valence shell holds 1.58 s and 4.30 p electrons, of which the p orbital along the axis of Vzz holds 1.51 electrons, and the two across it 1.39 each on average; Sb2's valence shell holds 1.65 s and 4.42 p electrons, of which the p orbital along the axis of Vzz holds 1.46 electrons, and the two across it 1.48 each on average. These counts move charge from anions to cations, so they compare only between sites with like neighbours, and to about 0.03 electron. In our tests an imbalance of under 0.2 electron followed the gradient poorly. In a few test crystals an s electron was worth about −19 mm/s of shift, and a p electron +1.", "The remaining notes are on the crystal's structure and ground state.", "The ground state's bands, in r²SCAN, touch or overlap only slightly, and that functional can close a real gap.", "Spin–orbit coupling takes the ground state's density of states at the Fermi level from 0.03 to 0.08 per eV per atom."]}, "run_times": {"this_property": ["r²SCAN single point with electric field gradients, 2 runs (22 atoms, spin-polarised): 35 s (225 k-points) and 42 s (392 k-points) on 16 vCPUs (AMD EPYC).", "r²SCAN single point (22 atoms, 288 k-points, spin-polarised): 68 s on 16 vCPUs (AMD EPYC).", "Together these used 39 vCPU-minutes."]}}